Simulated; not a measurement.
{"formula": "Fr2BeTe2", "space_group": "Ibam", "property": "spin–orbit splittings at the band edges", "method": {"name": "r²SCAN with spin–orbit coupling", "program": "dft", "known_error": "In our tests on 11 semiconductors with no atom heavier than tellurium, r²SCAN's split-off energies were typically 5% under the measured ones (in Carrier and Wei, arXiv:cond-mat/0403409), while its gaps are usually too narrow, and its spin splittings have had only one test against measurement (Sakano et al., arXiv:1205.3005)."}, "notes": ["The bands, and so the gap, were made self-consistent with spin–orbit coupling, with no atom moved.", "The crystal has an inversion, which with time reversal keeps every level twofold, so no band's spins are split.", "Coordinates of k are in the reciprocal axes of the conventional cell.", "The remaining notes are on the crystal's structure and ground state.", "Nearly all the compounds of Fr from which the hull is built are copies of like elements' compounds, so a missing competing phase is likelier than usual.", "The gap in r²SCAN+rVV10 is typically 20 to 30% too narrow, by our tests.", "With spin–orbit coupling a gap in r²SCAN+rVV10 is usually too narrow, so it needn't be nearer the real one than the gap without."], "structure": {"cell": {"a": 7.822, "b": 15.209, "c": 6.84}, "sites": [["Fr", "8j", 0.1678, 0.3523, 0], ["Be", "4a", 0, 0, 0.25], ["Te", "8j", 0.1619, 0.0896, 0]], "relaxed_in": "r²SCAN+rVV10", "starting_structure": "a guess, made by putting other elements into another crystal's structure, with its cell estimated from like compounds, by learned potentials and a fit to DFT's volumes"}, "values": {"r²SCAN_gap_without_the_coupling_eV": 2.49, "r²SCAN_gap_with_the_coupling_eV": 2.38, "valence_top_at": "near k = (0, 0, 0.27)", "conduction_bottom_at": "Γ", "valence_spin_splitting_meV": 0, "valence_spin_splitting_coefficient_α_eV_Å": 0, "conduction_spin_splitting_meV": 0, "conduction_spin_splitting_coefficient_α_eV_Å": 0}, "ground_state": {"method": "r²SCAN+rVV10", "program": "dft", "energy_above_hull_meV_per_atom": 0, "magnetic_order": "none"}, "notes_on_the_results": {"notes": ["Without the coupling, neither edge is a threefold level that lies clear of the other bands, so no split-off energy is given."]}, "run_times": {"this_property": ["r²SCAN single point, 2 runs (10 atoms): 29 s (32 k-points) and 32 s (96 k-points) on 4 vCPUs (Intel Xeon).", "r²SCAN single point with band energies, 2 runs (10 atoms, 32 k-points): 40 s (bands at 18 k-points) and 47 s (bands at 30 k-points) on 4 vCPUs (Intel Xeon).", "r²SCAN+SOC single point with band energies (10 atoms, 32 k-points, with a search for the band edges over many further k-points): 7.3 min on 16 vCPUs (Intel Xeon).", "Together these used 2.1 vCPU-hours."]}}